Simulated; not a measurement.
{"formula": "BaVO3", "space_group": "P1", "property": "a calculation that gave no result", "of": {"calculation": "the dielectric response"}, "method": {"name": "the dielectric response, for the crystal as relaxed in r²SCAN+U (U = 1 eV on V)", "program": "dft"}, "notes": ["Perturbation theory here doesn't take r²SCAN+U with spin. So this calculation moves atoms for the vibrations and the Born charges, and takes the electronic permittivity from HSE06, or failing that from PBEsol. It also repeats the whole in PBEsol, for comparison.", "The remaining notes are on the crystal's structure and ground state.", "In our tests on oxides, the gap in r²SCAN with a U missed measured ones by 0.5 eV on average, and was about as often too wide as too narrow.", "r²SCAN+U can choose the wrong magnetic order, or give one to a crystal that really has none.", "With a U, an order of the d orbitals can distort a crystal far more than it really does."], "caution": "The crystal's structure or ground state is in some doubt; see the notes after the results.", "structure": {"cell": {"a": 5.679, "b": 5.693, "c": 11.625, "alpha": 89.04, "beta": 89.88, "gamma": 60.17}, "sites": [["Ba", "1a", 0, 0, 0], ["Ba", "1a", 0.017, 0.9944, 0.3893], ["Ba", "1a", 0.3354, 0.3261, 0.1918], ["Ba", "1a", 0.3536, 0.3282, 0.8029], ["Ba", "1a", 0.6879, 0.6608, 0.5968], ["V", "1a", 0.0161, 0.9988, 0.6859], ["V", "1a", 0.354, 0.3287, 0.5017], ["V", "1a", 0.6445, 0.6654, 0.0973], ["V", "1a", 0.6898, 0.6624, 0.3203], ["V", "1a", 0.6953, 0.6581, 0.8735], ["O", "1a", 0.0209, 0.4937, 0.4024], ["O", "1a", 0.1836, 0.1468, 0.6054], ["O", "1a", 0.1884, 0.6604, 0.5972], ["O", "1a", 0.3649, 0.8163, 0.1938], ["O", "1a", 0.3695, 0.8191, 0.8017], ["O", "1a", 0.5198, 0.9956, 0.4009], ["O", "1a", 0.5222, 0.5083, 0.0001], ["O", "1a", 0.5236, 0.503, 0.393], ["O", "1a", 0.5312, 0.9618, 0.9992], ["O", "1a", 0.6899, 0.1587, 0.5962], ["O", "1a", 0.8185, 0.8084, 0.202], ["O", "1a", 0.829, 0.3641, 0.1948], ["O", "1a", 0.8533, 0.3276, 0.7932], ["O", "1a", 0.8628, 0.8279, 0.7911], ["O", "1a", 0.9656, 0.5178, 0.9904]], "relaxed_in": "r²SCAN+U (U = 1 eV on V)", "starting_structure": "a calculated one from the Materials Project"}, "ground_state": {"method": "r²SCAN+U", "program": "dft", "energy_above_hull_meV_per_atom": 63, "magnetic_order": "antiferromagnetic"}, "notes_on_the_results": {"notes": ["It was stopped before it finished.", "The remaining notes are on the crystal's structure and ground state.", "The crystal's relaxation began in space group P-3m1 with 25 atoms in the primitive cell, and didn't keep that symmetry.", "The lowest calculated mixture of competing phases rests on the fitted energy of V, with which that metal's compounds are usually off by 0.1 eV for each of its atoms, and seldom by over 0.3. Alloys and other metal-rich compounds of V are left out in r²SCAN+U, and one of them might lower the mixture."]}, "run_times": {"this_calculation": ["r²SCAN+U finite-difference Γ-point phonons with their ground state, unfinished (50 atoms, 48 k-points, spin-polarised): 12 h on 16 vCPUs (AMD EPYC)."]}}